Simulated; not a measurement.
{"material": "amorphous Si₇₄N₁₇H₉ at 2.413 g/cm³", "nominal_atomic_percent": {"H": 9.0, "N": 17.0, "Si": 74.0}, "how_its_cells_were_made": "Learned potentials (NEPs) cooled 6 melts of about 108 atoms (starting temperature 2800 to 3400 K) at 6.7 to 110 K/ps, at the stated density. Of several coolings of each, the amorphous one of lowest energy was annealed by the learned potential PET-MAD. The amorphous ones were 6 from NEP89. VASP, in r²SCAN+rVV10 without spin, then relaxed each glass's atoms at 0 K. Springs hindered gas molecules from forming while it was hot. The density is an input. So fast a quench leaves far more dangling bonds than a real film has, and the composition may really crystallise or unmix.", "cells": 6, "density": {"method": "It's an input.", "g_per_cm3": 2.41}, "pressure": {"method": "The static pressure at that density, in r²SCAN+rVV10 by our DFT code.", "known_error": "It was within 1.5 GPa of VASP's in 19 films. It depends on the quench, and isn't a prediction of a deposited film's stress.", "gpa": 0.3}, "thermal_conductivity": {"method": "Calculated by the harmonic theory of Allen and Feldman, in r²SCAN+rVV10 without spin, by our plane-wave PAW DFT code. That relaxed each cell's atoms again at its volume, to 0.003 eV/Å, and found its force constants by perturbation theory, at 500 eV and the k-point (¼, ¼, ¼). They were interpolated to 4×4×4 wavevectors, with the long-ranged forces of the Born charges. Those forces are left out in cells 1, 2, 3, 4 and 6, where the filled and empty levels at that k-point, which may be a defect's, lie within 0.5 eV, and the levels there are smeared by 0.05 eV. A mode's diffusivity sums its couplings to the others by the heat flux, and we gave that sum's delta function a Gaussian's standard deviation of 1.2 meV, which is four spacings of the lower half of the modes. The modes have Bose–Einstein statistics, and the structure is frozen at every temperature. Anharmonicity, the long free paths of sound waves, any electrons' heat and a film's interfaces are left out.", "known_error": "It failed its check, and can read far too low. For 17 films of silicon nitride, silicon and carbon at room temperature, it gave a median 0.7 of the measured value, and 0.4 to 1.0 for eight in ten. It told them apart no better than one constant does. Hydrogenated silicon came out at a third of the measured value, and a bulk diamond-like carbon at under a tenth. Three carbon films read 0.8 to 1.5 at room temperature, and 0.4 to 0.9 at 100 K.", "numerical_tests": "In tests on ten networks' cells, more k-points moved the value at 300 K by 1% or less, and the Born charges' forces by up to 3%. Twice the atoms raised silicon's by 11%. VASP's force constants, with our own sum, agreed within about 1% in one cell.", "cautions": ["Some of these results are doubtful; see the notes after them."], "at_300_k_w_per_m_k": 0.72, "its_standard_error_over_the_cells": 0.008, "by_cell_at_300_k_w_per_m_k": {"1": 0.732, "2": 0.692, "3": 0.737, "4": 0.703, "5": 0.738, "6": 0.717}, "thermal_diffusivity_at_300_k_mm2_per_s": 0.398, "by_temperature_w_per_m_k": {"100 K": 0.409, "150 K": 0.551, "200 K": 0.635, "250 K": 0.687, "300 K": 0.72, "400 K": 0.757, "500 K": 0.776, "600 K": 0.788}, "notes_on_the_results": {"cautions": ["In cell 1, halving or doubling the Gaussian changes the value at 300 K by 10%.", "In every cell, halving or doubling the Gaussian changes the value at 100 K by 11 to 17%."]}}, "minimum_thermal_conductivity": {"method": "Cahill and Pohl's formula, for comparison, with the speeds of sound from Voigt's averages of VASP's r²SCAN+rVV10 elastic constants. For those a learned potential proposed how the ions follow a strain.", "known_error": "For 17 films, the value at 300 K was a median 0.75 of the measured one, and 0.55 to 1.5 for eight in ten. It told them apart no better than one constant does.", "longitudinal_and_transverse_speeds_km_per_s": [7.86, 4.52], "at_300_k_w_per_m_k": 1.2, "at_high_temperature_w_per_m_k": 1.5}, "thermodynamics": {"method": "Our harmonic sums over the same r²SCAN+rVV10 modes of our DFT code, at constant volume.", "known_error": "They weren't checked against measurements. They leave out anharmonicity, expansion, the glass transition and the configurational entropy.", "heat_capacity_j_per_g_k": {"100 K": 0.271, "150 K": 0.44, "200 K": 0.573, "250 K": 0.674, "300 K": 0.749, "400 K": 0.849, "500 K": 0.909, "600 K": 0.947}, "vibrational_entropy_at_300_k_j_per_k_and_mole_of_atoms": 16.4, "zero_point_energy_mev_per_atom": 85.8}, "vibrations": {"method": "Our sums over the same harmonic r²SCAN+rVV10 modes and Allen–Feldman diffusivities of our DFT code, with the cells pooled. A participation ratio is 1 where all atoms share a mode's energy equally.", "known_error": "They weren't checked against measurements. In four cells of various glasses, VASP's wavenumbers agreed within about 5 cm⁻¹ (root mean square). So small a cell describes the lowest band poorly, and overstates a localised mode's participation ratio.", "columns": ["per cent of the modes", "their mean diffusivity in mm²/s", "per cent of the conductivity at 300 K", "their mean participation ratio at Γ", "per cent of the infrared intensity at Γ, by the Born charges of cell 5"], "by_wavenumber_per_cm": {"0 to 100": [3.3, 1.514, 18.0, 0.32, 0.2], "100 to 200": [19.2, 0.565, 37.4, 0.45, 1.5], "200 to 300": [13.2, 0.499, 21.0, 0.45, 1.3], "300 to 400": [15.8, 0.329, 14.9, 0.41, 3.8], "400 to 500": [17.7, 0.151, 6.7, 0.31, 6.4], "500 to 600": [9.9, 0.068, 1.4, 0.16, 2.9], "600 to 700": [3.8, 0.026, 0.2, 0.07, 7.1], "700 to 800": [4.5, 0.026, 0.1, 0.06, 20.9], "800 to 900": [5.0, 0.026, 0.1, 0.07, 26.3], "900 to 1000": [3.9, 0.026, 0.1, 0.06, 22.5], "1000 to 1100": [0.6, 0.009, 0.0, 0.04, 1.0], "1100 to 1200": [0.2, 0.0, 0.0, 0.02, 0.0], "1400 to 1500": [0.1, 0.0, 0.0, 0.01, 0.0], "1500 to 1600": [0.1, 0.0, 0.0, 0.01, 0.0], "1900 to 2000": [0.2, 0.0, 0.0, 0.01, 0.0], "2000 to 2100": [0.7, 0.0, 0.0, 0.01, 3.7], "2100 to 2200": [1.4, 0.001, 0.0, 0.01, 1.6], "2200 to 2300": [0.6, 0.001, 0.0, 0.01, 0.8]}}, "run_times": ["r²SCAN+rVV10 relaxation, perturbation theory and Allen–Feldman sums in our DFT code, 5 runs (107 to 108 atoms): 712 to 783 s each on 16 vCPUs (AMD EPYC).", "r²SCAN+rVV10 relaxation, perturbation theory with a field and Allen–Feldman sums in our DFT code (108 atoms): 965 s on 16 vCPUs (AMD EPYC)."]}